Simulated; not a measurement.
{"formula": "WMoS4", "space_group": "P-6m2", "property": "point defect", "of": {"defect": "Co on W's site"}, "method": {"name": "HSE06 supercell at one k-point, with the atoms held where r²SCAN+rVV10 left them after a search in PBEsol, and corrected for its size", "program": "VASP 6.6.1, with our DFT code for the band gap and the permittivities, and pydefect 0.10.1 for the correction", "known_error": "Twelve levels of V to Ni in five semiconductors, none an oxide or halide, lay 0.2 eV too near the valence band on average and up to 0.75."}, "notes": ["Charges from +1 to −3 were calculated, in a supercell of 54 atoms whose images lie 9.5 Å apart. There, at one mean-value k-point, away from Γ, VASP relaxed 25 defect structures with PBEsol, and then, with r²SCAN+rVV10, the best at each charge that the defect held. A relaxation stops, often at its first step in the second functional, once it is predicted to gain under 4 meV more in the first or 8 meV in the second, and that gain is counted. One that runs out of steps may have up to 50 meV left. The size correction (after Kumagai and Oba) uses a static permittivity of 5.6 to 14.1 by axis.", "Where Co has a partly filled d or f shell, its levels are less sure, since its structures and spins are r²SCAN's, and a hybrid too can misplace such a shell.", "Only the nearest neighbours are listed, so longer bonds may be left out."], "caution": "Some of these results are doubtful; see the notes after them.", "structure": {"cell": {"a": 3.171, "c": 12.464}, "sites": [["W", "1a", 0, 0, 0], ["Mo", "1d", "1/3", "2/3", 0.5], ["S", "2g", 0, 0, 0.3751], ["S", "2h", "1/3", "2/3", 0.1253]], "relaxed_in": "r²SCAN+rVV10", "starting_structure": "a calculated one from the Alexandria database"}, "values": {"host_band_gap_eV": 1.37, "stable_charges": [0, -1, -2], "transition_levels": [{"charges": "0/-1", "above_valence_band_eV": 0.81, "below_conduction_band_eV": 0.56}, {"charges": "-1/-2", "above_valence_band_eV": 1.03, "below_conduction_band_eV": 0.33}]}, "ground_state": {"method": "r²SCAN+rVV10", "program": "our DFT code", "energy_above_hull_meV_per_atom": 0, "magnetic_order": "none"}, "notes_on_the_results": {"notes": ["VASP then ran HSE06 on five of the defect's structures and on the perfect cell, with the atoms held. Those are the states that were stable in r²SCAN or might become so, and the hybrid hasn't tested any other charge. The valence-band top is the perfect cell's highest level, moved by r²SCAN's step from its k-point to the true top, and the gap of 1.4 eV is HSE06's by our DFT code. These values leave out spin–orbit coupling, which narrows the ground state's gap by 0.02 eV.", "As the Fermi level rises through the gap, the defect's charge goes from 0 to −1, then −2. (0/−1) lies 0.81 eV above the valence-band top and 0.56 eV below the conduction-band bottom. (−1/−2) lies 1.03 eV above the valence-band top and 0.33 eV below the conduction-band bottom. No positive state was found to be stable in the gap (though the crossing (+1/0) lies only 0.23 eV inside the valence band).", "Counting from the valence-band top, the study from r²SCAN+rVV10's energies, in the same gap, has (0/−1) at 0.85 eV; (−1/−2) at 1.07 eV.", "At a charge of −1, with four unpaired electrons and 47% of the atoms' spin on one Co, it has 6 S at 2.25 to 2.49 Å, where W had 6 S at 2.41 Å. At a charge of −2, with five unpaired electrons and 54% of the atoms' spin on one Co, it has 6 S at 2.37 to 2.40 Å, where W had 6 S at 2.41 Å. At a charge of 0, with three unpaired electrons and 47% of the atoms' spin on one Co, it has 6 S at 2.25 to 2.54 Å, where W had 6 S at 2.41 Å, and lies 0.3 Å off the site.", "The charge −1 is stable by only 0.11 eV, which is within this method's error, so it may not be stable at all.", "The remaining notes are on the crystal's structure and ground state.", "The crystal's relaxation began in space group P3m1 with 6 atoms in the primitive cell, and ended within 0.03 Å of the higher symmetry of space group P-6m2.", "At its size, the gap in r²SCAN+rVV10 is typically 20 to 40% too narrow, by our tests, and can be under half the real one."]}, "run_times": {"this_property": ["Our DFT code, r²SCAN single point, 2 runs (6 atoms): 5 s (98 k-points) and 8 s (432 k-points) on 4 vCPUs (AMD EPYC).", "Our DFT code, r²SCAN single point with band energies, 3 runs (6 atoms, 225 k-points): from 5 s (bands at 17 k-points) to 13 s (bands at 179 k-points) on 4 vCPUs (AMD EPYC), summing to 24 s.", "Our DFT code, HSE06 single point with band energies (6 atoms, 225 k-points, bands at 1 k-point): 37 s on 16 vCPUs (AMD EPYC).", "Our DFT code, HSE06 single point (6 atoms, 225 k-points): 27 s on 16 vCPUs (AMD EPYC).", "Our DFT code, r²SCAN DFPT Γ-point phonons, permittivity and Born charges with their ground state (6 atoms, 225 k-points, 4,704-point non-uniform k-mesh for the field's response in a reduced basis): 7.6 min on 16 vCPUs (AMD EPYC).", "pydefect, finite-size charge corrections, 32 runs: 2 to 4 s each on 4 vCPUs (AMD EPYC), summing to 79 s.", "Its runs, timed or not, include those on the perfect crystal, and the semilocal search for the defect's structures."]}}